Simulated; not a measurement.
{"material": "AlN with Zn on 25% of the cation sites and V on 12.5% of the cation sites, stress-free", "series": ["AlN with 12 X on cation sites and 6 V on cation sites, in a cell of 48 formula units, stress-free: the element X changes", "AlN with 12 Zn on cation sites and 6 X on cation sites, in a cell of 48 formula units, stress-free: the element X changes", "AlN with 2n Zn on cation sites and n V on cation sites, in a cell of 48 formula units, stress-free: the number n changes"], "method": "Plane-wave PAW DFT in our DFT code, with static nuclei, in a neutral periodic cell of 48 formula units, Al30Zn12V6N48. Structures were searched with the learned potential PET-MAD, which also proposed the steps, and relaxed on r²SCAN+rVV10's forces at the k-point (¼, ¼, ¼). Values in r²SCAN, PBEsol and LDA are each relaxed again in that functional, on its own lattice, and HSE06's are single points on the r²SCAN+rVV10 structures. Energies, gaps and charges are taken on four k-points that include Γ, after a search for lower electronic states, which also tries spin in the main method, and in the others if the gap is narrow. A gap is between the last filled and the first empty level there, a defect's included. The smooth cutoff is centred at 570 eV, or 510 eV in HSE06. The cell's size and c/a are free, and it keeps its hexagonal shape. The cations are in one fixed quasi-random arrangement. Coordinations are Hoppe's effective ones, with their weighted bond lengths. The dopants' and vacancies' sites aren't searched again in the reversed state, so it can differ in energy. Uniform reversal is a climbing elastic band on which the columns of atoms along c are held in step. The atoms are otherwise free. A barrier is its top over the starting state. That top wasn't tested for a second unstable direction, so a lower way may lie beside it. The polarisation is half the charge that a reversal moves along c, by Berry phases. Those phases, and the images' and the reversed state's energies, are at (¼, ¼, ¼). The steepest slope is the field along c at which the band's own path would run downhill throughout. Nothing is relaxed in a field, so it only estimates the intrinsic coercive field. Real films switch by nuclei and moving walls, at lower fields. The free path holds no atoms, and its barrier depends on the cell's size. It was searched with PET-MAD, on which its way between the saddles rests. The other methods have only the saddle that is highest in the main one.", "known_errors": ["The checks against measurements give mean differences, for r²SCAN+rVV10 unless another method is named. Our marks were set beforehand. A value's is in brackets, and changes between compositions or stresses have to be within 50% of their size, with 80% going the right way.", "The polarisation, against the remanent one of AlScN, AlBN, AlYN, AlGdN, GaScN and ZnMgO films: 7% off on 15 values (mark 10%); the changes are 37% off; 6 of 6 go the right way. This met our marks.", "The steepest slope of a uniform reversal's energy against its polarisation, in stress-free cells, against alloy films' coercive fields: 4.0 times as large on 9 values (mark 50%). This missed our marks. In clamped AlScN it's 6 times. Films switch by nuclei and moving walls.", "That slope's relative changes, against those of coercive fields: the changes are 39% off; 12 of 14 go the right way. This met our marks.", "Barriers have no measured values. Other dopants weren't checked, nor the effects of vacancies.", "VASP's r²SCAN+rVV10 differs by 1% on 6 barriers (of 228 meV per formula unit on average).", "In undoped crystals, on 24 barriers (of 409 meV per formula unit on average), the differences from the RPA are 3% for r²SCAN+rVV10, 4% for r²SCAN, 8% for PBEsol, 4% for LDA and 2% for HSE06.", "The free path is searched twice, the second time harder, and the lower sound one is kept. ", "Our DFT code warns that the Berry phases' mesh is coarse, but 2×2×4 k-points changed 7 polarisations by 0.2% at most.", "Another quasi-random arrangement of the dopants changed 12 uniform barriers by 4% on average, and 19 meV per formula unit at most."], "starting_state": {"r²SCAN+rVV10": {"a_A": 3.148, "c_A": 5.047, "c_over_a": 1.603, "mean_u": 0.3803, "least_and_most_buckling_of_a_column_A": [0.49, 0.73], "volume_per_cation_site_A3": 21.66, "by_element": {"Al": {"coordination": 3.9, "bond_A": 1.887, "bader_charge_e": 2.5}, "V": {"coordination": 3.9, "bond_A": 1.823, "bader_charge_e": 1.99}, "Zn": {"coordination": 3.8, "bond_A": 2.002, "bader_charge_e": 1.12}, "N": {"coordination": 3.8, "bond_A": 1.898, "bader_charge_e": -2.09}}}, "gap_eV": {"r²SCAN+rVV10": 0.16, "HSE06": 0.93}}, "uniform_reversal": {"by the layered hexagonal structure": {"motion": "Each buckled layer flattens, and buckles the other way.", "barrier_meV_per_formula_unit": {"r²SCAN+rVV10": 182.2, "r²SCAN": 193.1, "PBEsol": 153.2, "LDA": 149.5, "HSE06": 190.6}, "polarisation_uC_per_cm2": {"r²SCAN+rVV10": 133.2, "r²SCAN": 132.8}, "no_polarisation": {"PBEsol": "The gap falls under 0.15 eV on this route.", "LDA": "The gap falls under 0.15 eV on this route."}, "steepest_slope_as_a_field_there_and_back_MV_per_cm": {"r²SCAN+rVV10": [22.8, 22.9], "r²SCAN": [24.1, 24.2]}, "reversed_state's_energy_meV_per_formula_unit": {"r²SCAN+rVV10": -4.2, "r²SCAN": -4.2, "PBEsol": -3.8, "LDA": -3.6}, "r²SCAN+rVV10": {"anions'_mean_travel_against_the_cations_A": 1.205, "effective_charge_of_an_anion_over_that_travel_e": -2.99, "images": {"charge_switched_uC_per_cm2": [0.0, 7.4, 18.1, 35.1, 59.4, 92.7, 134.7, 173.6, 205.5, 230.0, 247.3, 258.7, 266.4], "energy_meV_per_formula_unit": [0.0, 13.0, 46.3, 91.9, 134.5, 168.0, 181.7, 170.3, 138.2, 92.2, 44.8, 9.6, -4.2], "largest_force_left_eV_per_A": 0.07}}, "top": {"r²SCAN+rVV10": {"a_A": 3.311, "c_A": 4.308, "c_over_a": 1.301, "mean_u": 0.5009, "least_and_most_buckling_of_a_column_A": [-0.02, 0.01], "volume_per_cation_site_A3": 20.45, "by_element": {"Al": {"coordination": 4.4, "bond_A": 1.937, "bader_charge_e": 2.52}, "V": {"coordination": 4.0, "bond_A": 1.87, "bader_charge_e": 2.0}, "Zn": {"coordination": 4.3, "bond_A": 2.042, "bader_charge_e": 1.16}, "N": {"coordination": 4.2, "bond_A": 1.945, "bader_charge_e": -2.11}}}, "gap_eV": {"r²SCAN+rVV10": 0.21, "HSE06": 1.02}}}}, "lowest_free_path_found": {"search": "PET-MAD relaxed 10 paths, towards 1 reversed state. The one that was kept, by its r²SCAN+rVV10 top, began as the route by the layered hexagonal structure, taken by single columns. It has 19 high summits in PET-MAD, of which r²SCAN+rVV10 refined 1.", "barrier_meV_per_formula_unit": {"r²SCAN+rVV10": 68.9, "r²SCAN": 65.7, "PBEsol": 65.2, "LDA": 68.8, "HSE06": 64.8}, "r²SCAN+rVV10": {"barrier_eV_per_cell": 3.31, "barrier_over_the_lowest_uniform_one": 0.38, "columns_at_the_top": {"under a fifth of the way": 11, "on their way": 1, "over four fifths of the way": 12}}, "top": {"r²SCAN+rVV10": {"a_A": 3.163, "c_A": 5.077, "c_over_a": 1.605, "mean_u": 0.5037, "least_and_most_buckling_of_a_column_A": [-0.72, 0.73], "volume_per_cation_site_A3": 22.0, "by_element": {"Al": {"coordination": 3.9, "bond_A": 1.885, "bader_charge_e": 2.5}, "V": {"coordination": 3.9, "bond_A": 1.822, "bader_charge_e": 2.0}, "Zn": {"coordination": 3.7, "bond_A": 1.995, "bader_charge_e": 1.11}, "N": {"coordination": 3.7, "bond_A": 1.894, "bader_charge_e": -2.09}}}, "gap_eV": {"r²SCAN+rVV10": 0.39, "HSE06": 1.08}}}, "changes": {"from": "AlN, stress-free", "the barrier to uniform reversal by the layered hexagonal structure, in meV per formula unit": {"r²SCAN+rVV10": -44.0, "r²SCAN": -41.7, "PBEsol": -41.3, "LDA": -44.6, "HSE06": -33.0, "methods_agree_on_the_sign": "yes"}, "the barrier on the lowest free path found, in meV per formula unit": {"r²SCAN+rVV10": -26.1, "r²SCAN": -25.7, "PBEsol": -27.3, "LDA": -27.2, "HSE06": -27.2, "methods_agree_on_the_sign": "yes"}, "the polarisation that reverses by the layered hexagonal structure, in μC/cm²": {"r²SCAN+rVV10": -1.8, "r²SCAN": -1.9, "methods_agree_on_the_sign": "yes among these, but there is no value in PBEsol and LDA"}}, "r²SCAN+rVV10_structure_at_the_top_by_the_layered_hexagonal_structure": {"cell_A": [[9.934, 0.0, 0.0], [0.0, 11.471, 0.0], [0.0, 0.0, 8.615]], "fractional_positions": {"Al": "0.9974 0.0040 0.9610; 0.1650 0.2524 0.9619; 0.9936 0.9994 0.4776; 0.1650 0.2512 0.4772; 0.9993 0.1646 0.7171; 0.1593 0.4209 0.7191; 0.9989 0.6656 0.1935; 0.1706 0.9206 0.1978; 0.9981 0.4990 0.4697; 0.9959 0.6642 0.7486; 0.1664 0.9187 0.7404; 0.3343 0.1648 0.2135; 0.5037 0.4147 0.2203; 0.5022 0.2483 0.4614; 0.3340 0.5018 0.9700; 0.4990 0.7472 0.9687; 0.4995 0.9203 0.2247; 0.5045 0.9179 0.7143; 0.8332 0.2506 0.9576; 0.6640 0.1622 0.2087; 0.6689 0.0019 0.4689; 0.8305 0.2501 0.4812; 0.6696 0.1606 0.7289; 0.8370 0.4180 0.7217; 0.6657 0.4993 0.9520; 0.8284 0.9184 0.2111; 0.6703 0.4965 0.4873; 0.8333 0.7545 0.4729; 0.6703 0.6670 0.7175; 0.8313 0.9159 0.7292", "V": "0.0000 0.1646 0.2219; 0.1564 0.7548 0.4692; 0.3362 0.1624 0.7242; 0.3345 0.6659 0.2286; 0.3332 0.6673 0.7114; 0.6715 0.6612 0.2228", "Zn": "0.1627 0.4192 0.2217; 0.9997 0.4912 0.9806; 0.1689 0.7507 0.9715; 0.3405 0.0012 0.9740; 0.5014 0.2568 0.9755; 0.3315 0.0034 0.4647; 0.4994 0.4122 0.7192; 0.3338 0.4874 0.4708; 0.5061 0.7520 0.4709; 0.6639 0.9991 0.9698; 0.8398 0.4161 0.2174; 0.8278 0.7525 0.9642", "N": "0.0025 0.0035 0.2227; 0.1606 0.2411 0.2192; 0.9995 0.1651 0.4708; 0.1596 0.4110 0.4892; 0.9996 0.9996 0.7186; 0.1653 0.2452 0.7204; 0.0001 0.1683 0.9703; 0.1773 0.4130 0.9530; 0.0009 0.5124 0.2459; 0.1694 0.7512 0.2303; 0.0046 0.6768 0.4719; 0.1515 0.9099 0.4714; 0.9970 0.5065 0.7032; 0.1695 0.7500 0.7102; 0.9997 0.6653 0.9711; 0.1579 0.9222 0.9677; 0.3324 0.9997 0.2215; 0.4988 0.2465 0.2297; 0.3291 0.1793 0.4730; 0.5116 0.4142 0.4535; 0.3325 0.0036 0.7161; 0.4963 0.2340 0.7057; 0.3256 0.1738 0.9634; 0.5001 0.4287 0.9879; 0.3398 0.5134 0.2140; 0.4985 0.7453 0.2142; 0.3233 0.6714 0.4688; 0.5054 0.9190 0.4760; 0.3272 0.5141 0.7274; 0.4964 0.7433 0.7260; 0.3382 0.6650 0.9721; 0.5010 0.9051 0.9641; 0.6641 0.9990 0.2339; 0.8405 0.2366 0.2213; 0.6695 0.1684 0.4702; 0.8311 0.4126 0.4819; 0.6709 0.9979 0.7058; 0.8368 0.2468 0.7191; 0.6733 0.1712 0.9686; 0.8236 0.4112 0.9585; 0.6668 0.5106 0.2213; 0.8321 0.7460 0.2345; 0.6746 0.6610 0.4675; 0.8351 0.9176 0.4626; 0.6720 0.5049 0.7203; 0.8339 0.7511 0.7069; 0.6585 0.6626 0.9752; 0.8420 0.9215 0.9780"}}, "run_times": ["one route's r²SCAN+rVV10 relaxations and elastic bands in our DFT code, with starts and steps from PET-MAD (96 atoms): 630 s on 8 vCPUs (AMD EPYC).", "a search for paths with PET-MAD, and its r²SCAN+rVV10 saddles in our DFT code, 2 runs (96 atoms): 2,866 to 4,896 s each on 16 vCPUs (Intel Xeon).", "r²SCAN+rVV10 single points in our DFT code, with a search for lower electronic states and Bader charges (96 atoms): 1,830 s on 8 vCPUs (AMD EPYC 9755).", "the phases, bands and saddle relaxed again in r²SCAN, in our DFT code, with steps from PET-MAD (96 atoms): 1,423 s on 8 vCPUs (Intel Xeon).", "r²SCAN single points in our DFT code, with a search for lower electronic states (96 atoms): 1,615 s on 8 vCPUs (AMD EPYC).", "the phases, bands and saddle relaxed again in PBEsol, in our DFT code, with steps from PET-MAD (96 atoms): 953 s on 8 vCPUs (Intel Xeon).", "PBEsol single points in our DFT code, with a search for lower electronic states (96 atoms): 450 s on 8 vCPUs (AMD EPYC).", "the phases, bands and saddle relaxed again in LDA, in our DFT code, with steps from PET-MAD (96 atoms): 1,100 s on 8 vCPUs (Intel Xeon).", "LDA single points in our DFT code, with a search for lower electronic states (96 atoms): 1,916 s on 8 vCPUs (Intel Xeon).", "HSE06 single points in our DFT code, with a search for lower electronic states (96 atoms): 149 s on one H100.", "r²SCAN+rVV10 single points in our DFT code, with a search for lower electronic states and Berry phases (96 atoms): 6,218 s on 8 vCPUs (Intel Xeon).", "r²SCAN single points in our DFT code, with a search for lower electronic states and Berry phases (96 atoms): 1,500 s on 8 vCPUs (AMD EPYC).", "PBEsol single points in our DFT code, with a search for lower electronic states and Berry phases (96 atoms): 1,086 s on 8 vCPUs (Intel Xeon).", "LDA single points in our DFT code, with a search for lower electronic states and Berry phases (96 atoms): 512 s on 8 vCPUs (Intel Xeon)."]}